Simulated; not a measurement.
{"series": "Core levels after a step on hydroxylated α-Al₂O₃(0001), with 15.3 bridging OH per nm²: MCl₄ binds at O–H and loses Cl as HCl", "what_changes": "the central atom M", "about": "These values are gathered from the members' own records, and the series may have further members that aren't given here. A pair of members is compared in the methods that have both. The methods disagree on it if two put it in opposite orders, each by more than any stated margin, and it's otherwise too close to tell if one is within that margin. Signs are counted likewise. A percentage is null where the mean size is within the margin. Agreement between methods doesn't show that they're right.", "quantities": [{"quantity": "Cl 2p3/2 binding energy from the clean face's vacuum level, in eV", "methods_and_checks": ["Plane-wave PAW DFT in VASP 6.6.1, as the difference of total energies with and without a core hole, corrected on a surface for the hole's periodic images. Each functional takes the same structure, which r²SCAN+rVV10 in our DFT code relaxed, mostly from a learned potential's proposal. Each element's binding energies are tied to one measured line, so the functionals' agreement on their size shows little, and it's their changes between members that test them. The runs have a frozen core, and on our test molecules r²SCAN's 2p shifts of Al, Si, P and S were on average 6 to 7% larger than all-electron PySCF's, by up to 0.6 eV, and some metals' were off by as large a share or more. A small shift whose initial- and final-state parts nearly cancel can be off by a larger one. A member with unlike atoms of an element gives the sort that its note names. Unless the quantity names an element, that atom can be of another element from one member to the next, as the one that binds comes first. Outside metals each face has its own zero, its vacuum level, so a change of binding energy between faces includes that of their potentials, and spectra wouldn't show it as it stands. Members can differ in their site and coverage, and their own records have the known errors."], "members": [{"member": "Hf", "note": "2p3/2 of Cl in Cl3Hf, bonded to Hf; the mean of 1 at 202.45 and 2 at 202.87 in r²SCAN; its own record has a doubt; its sort is unchecked against measurements", "r²SCAN": 202.73, "HSE06": 202.72, "PBEsol": 202.76}, {"member": "Si", "note": "2p3/2 of Cl in Cl3Si, bonded to Si; its sort is unchecked against measurements", "r²SCAN": 204.63, "HSE06": 204.62, "PBEsol": 204.6}, {"member": "Ti", "note": "2p3/2 of Cl in Cl3Ti, bonded to Ti; the mean of 1 at 202.03 and 2 at 202.61 in r²SCAN; its sort is unchecked against measurements", "r²SCAN": 202.42, "HSE06": 202.44, "PBEsol": 202.45}, {"member": "Zr", "note": "2p3/2 of Cl in Cl3Zr, bonded to Zr; the mean of 1 at 202.39 and 2 at 202.80 in r²SCAN; its own record has a doubt; its sort is unchecked against measurements", "r²SCAN": 202.66, "HSE06": 202.66, "PBEsol": 202.69}], "agreement": {"margin": 0.1, "all methods": {"on_each_member's_sign": {"agree": 4, "disagree": 0}, "on_each_pair's_order": {"agree": 5, "disagree": 0, "too_close_to_tell": 1}}, "HSE06 against r²SCAN": {"on_each_member's_sign": {"agree": 4, "disagree": 0}, "on_each_pair's_order": {"agree": 5, "disagree": 0, "too_close_to_tell": 1}, "mean_difference": 0.0, "mean_absolute_difference_as_percent_of_the_mean_size": 0.0, "mean_absolute_difference_in_changes_between_members_as_percent_of_their_mean_size": 1.5}, "PBEsol against r²SCAN": {"on_each_member's_sign": {"agree": 4, "disagree": 0}, "on_each_pair's_order": {"agree": 5, "disagree": 0, "too_close_to_tell": 1}, "mean_difference": 0.015, "mean_absolute_difference_as_percent_of_the_mean_size": 0.0, "mean_absolute_difference_in_changes_between_members_as_percent_of_their_mean_size": 2.7}}}, {"quantity": "shift from the substrate's own line, of a surface atom that the species has changed, in eV", "methods_and_checks": ["Plane-wave PAW DFT in VASP 6.6.1, as the difference of total energies with and without a core hole, corrected on a surface for the hole's periodic images. Each functional takes the same structure, which r²SCAN+rVV10 in our DFT code relaxed, mostly from a learned potential's proposal. Each element's binding energies are tied to one measured line, so the functionals' agreement on their size shows little, and it's their changes between members that test them. The runs have a frozen core, and on our test molecules r²SCAN's 2p shifts of Al, Si, P and S were on average 6 to 7% larger than all-electron PySCF's, by up to 0.6 eV, and some metals' were off by as large a share or more. A small shift whose initial- and final-state parts nearly cancel can be off by a larger one. A member with unlike atoms of an element gives the sort that its note names. Unless the quantity names an element, that atom can be of another element from one member to the next, as the one that binds comes first. Outside metals each face has its own zero, its vacuum level, so a change of binding energy between faces includes that of their potentials, and spectra wouldn't show it as it stands. Members can differ in their site and coverage, and their own records have the known errors."], "members": [{"member": "Hf", "note": "1s of surface O bonded to 2 Al, and to Hf of the species; its own record has a doubt; its sort is unchecked against measurements", "r²SCAN": -0.11, "HSE06": -0.09, "PBEsol": -0.1}, {"member": "Si", "note": "1s of surface O bonded to Al, and to Si of the species; its sort is unchecked against measurements", "r²SCAN": 1.29, "HSE06": 1.28, "PBEsol": 1.24}, {"member": "Ti", "note": "1s of surface O bonded to 2 Al, and to Ti of the species; its sort is unchecked against measurements", "r²SCAN": 0.0, "HSE06": 0.05, "PBEsol": 0.0}, {"member": "Zr", "note": "1s of surface O bonded to 2 Al, and to Zr of the species; its own record has a doubt; its sort is unchecked against measurements", "r²SCAN": -0.11, "HSE06": -0.08, "PBEsol": -0.09}], "agreement": {"margin": 0.1, "all methods": {"on_each_member's_sign": {"agree": 1, "disagree": 0, "too_close_to_tell": 3}, "on_each_pair's_order": {"agree": 3, "disagree": 0, "too_close_to_tell": 3}}, "HSE06 against r²SCAN": {"on_each_member's_sign": {"agree": 1, "disagree": 0, "too_close_to_tell": 3}, "on_each_pair's_order": {"agree": 5, "disagree": 0, "too_close_to_tell": 1}, "mean_difference": 0.0225, "mean_absolute_difference_as_percent_of_the_mean_size": 7.3, "mean_absolute_difference_in_changes_between_members_as_percent_of_their_mean_size": 4.4}, "PBEsol against r²SCAN": {"on_each_member's_sign": {"agree": 1, "disagree": 0, "too_close_to_tell": 3}, "on_each_pair's_order": {"agree": 3, "disagree": 0, "too_close_to_tell": 3}, "mean_difference": -0.005, "mean_absolute_difference_as_percent_of_the_mean_size": 5.3, "mean_absolute_difference_in_changes_between_members_as_percent_of_their_mean_size": 5.1}}}]}